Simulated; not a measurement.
{"formula": "ZnAs", "space_group": "Pbca", "property": "relaxed structure and ground state", "method": {"name": "OFR2", "program": "VASP 6.6.1", "in_general": "The crystal is relaxed with density functional theory in VASP, a plane-wave PAW code, using OFR2, a meta-GGA functional that takes the density's Laplacian in place of the orbitals' kinetic energy, with spin. DFT starts from a learned potential's guess (PET-MAD or PET-OMat) where that lies near the starting structure, and from the starting structure too where the guess goes far. A few collinear magnetic orders are tried wherever a moment survives, and the relaxation keeps the starting symmetry unless such an order lowers it. All this is at 0 K, for perfectly ordered crystals, without zero-point energy, spin–orbit coupling, a Hubbard U or long-range dispersion forces. VASP gives the energies, forces and stresses, and our own optimiser moves the atoms and the cell, with the stress corrected for the finite cutoff. In our tests 14 of 17 magnets with up to four atoms gave a result, for 4 to 38 core-hours each, and most larger ones hadn't after three hours on 16 CPUs. Its stress missed its energy's slope by enough to move the volumes of elemental H, Mn and Fe by 4 to 5%, and its forces on Zr were noisy by up to 0.08 eV/Å. Two elements that it doesn't take here converged in it to energies that seem too low by over 0.1 eV per atom, and a compound could do the same.", "caveats": ["In our tests this functional took one or more elements, which it isn't run on, to energies that seem too low by over 0.1 eV per atom. A compound could do the same."]}, "structure": {"cell": {"a": 5.64, "b": 7.18, "c": 7.507}, "sites": [["Zn", "8c", 0.0371, 0.1143, 0.1332], ["As", "8c", 0.1371, 0.5751, 0.8983]], "relaxed_in": "OFR2", "starting_structure": "a measured one from the Crystallography Open Database", "before_relaxation": {"space_group": "Pbca", "cell": {"a": 5.673, "b": 7.275, "c": 7.557}, "sites": [["Zn", "8c", 0.0414, 0.1202, 0.1355], ["As", "8c", 0.1382, 0.5727, 0.8992]]}}, "values": {"volume_Å3_per_atom": 19.0, "density_g_per_cm3": 6.13, "formation_energy_eV_per_atom": -0.169, "band_gap_eV": 0.44, "least_direct_gap_eV": 0.86, "magnetic_order": "none"}, "measured": ["Measured at 300 K: a = 5.673 Å, b = 7.275 Å and c = 7.557 Å (Fischer et al., Inorganic Chemistry, 2014; COD 4340532). The relaxed volume is 2.5% smaller. In the measured cell, the relaxed fractional coordinates put every atom within 0.06 Å of its measured place. One Zn atom's nearest Zn in the measured crystal lies at 2.73 Å, and in the relaxed one those two lie 2.62 Å apart. Either the calculation or the measurement may be at fault, since published coordinates are often much less sure than the cell."], "notes_on_the_results": {"notes": ["Relaxed ZnAs: space group Pbca, 16 atoms in the primitive cell, 19.00 Å³ per atom, 6.13 g/cm³", "Neighbours: Zn has 4 As at 2.45 to 2.64 Å and 1 Zn at 2.62 Å [ZnAs₄, with angles of 89 to 132°]. As has 1 As at 2.43 Å and 4 Zn at 2.45 to 2.64 Å.", "Formation energy: −0.169 eV per atom, from hcp Zn (space group P6_3/mmc) and grey As (space group R-3m).", "Magnetism: no moments survive from a start with parallel spins.", "Band gap (OFR2): 0.44 eV, indirect, from a point near k = (0.44, 0, 0) to a point near k = (0.28, 0.24, 0.12). At their nearest, the two edges' k-points lie 0.30 Å⁻¹ apart. The least direct gap is 0.86 eV, at a point near k = (0.47, 0, 0). Here k is in the reciprocal axes of the conventional cell."]}, "run_times": {"this_calculation": ["VASP, OFR2 single point (16 atoms, 16 k-points, spin-polarised, light settings): 6.9 min on 4 vCPUs (Intel Xeon).", "VASP, OFR2 single point, 2 runs (16 atoms): 2.3 min (72 k-points) and 5.8 min (96 k-points) on 16 vCPUs.", "The learned potential PET-OMat, finite-difference Hessian to precondition DFT's relaxation (16 atoms): 13 s on 4 vCPUs (AMD EPYC).", "VASP, OFR2 relaxation (16 atoms, 36 k-points, 5 steps): 8.4 min on 16 vCPUs (AMD EPYC).", "VASP, OFR2 single point with band energies (16 atoms, 72 k-points, bands at 167 k-points): 15 min on 16 vCPUs (AMD EPYC).", "Together these used 8.9 vCPU-hours."]}}